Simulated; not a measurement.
{"property": "XPS core-level shifts at a defect", "host": "monoclinic ZrO₂", "formula": "ZrO2", "space_group": "P2_1/c", "defect": "Cl on a site of O next to Sc on a site of Zr", "symbol": "Cl_O–Sc_Zr(+2)", "charge": 2, "series": ["Core-level shifts of Cl in monoclinic ZrO₂", "Core-level shifts of Sc in monoclinic ZrO₂", "Core-level shifts of the host's atoms around a guest on a site of O next to Sc on a site of Zr in monoclinic ZrO₂"], "method": "Every value is calculated by DFT, and not measured, in the plane-wave PAW program VASP 6.6.1. The cell has 144 sites, on a lattice from r²SCAN in our DFT code, with one mean-value k-point, a cutoff of 410 eV and the PAW files Cl_GW, O, Sc_sv and Zr_sv. The start is the lowest state of this charge in an earlier search of many sites, shapes and spins, in r²SCAN and HSE06. Its relaxation is in the meta-GGA r²SCAN, as a closed shell. That state's bonds, charges and core levels are used to choose at most three atoms, within 5.5 Å of the defect. On that structure, r²SCAN, the screened hybrid HSE06 and the GGA PBEsol give each one's binding energy as the difference of two total energies (ΔSCF), without and with a whole core hole. Its electron leaves the cell, the valence electrons relax, and the atoms and the other core electrons are held. The hole has no spin, and there is no spin–orbit coupling. Such an energy holds a constant of the PAW file, so only its shift is given, from a reference in the same supercell. Our own code aligns each cell with the perfect one by its far atoms' core levels, and takes out the potential of a charged defect's images, as Kumagai and Oba's point charges (Phys. Rev. B 89, 195205) in the crystal's calculated static permittivity. Bader charges are from critic2, with the smooth valence density summed in the whole density's basins, so they can differ from all-electron ones. The warm-ups start from neutral atoms' density, which in a charged cell draws a harmless warning from VASP's mixer (BRMIX).", "definitions": "A positive shift is to a higher binding energy. It's that between two peaks of one sample, with one Fermi level, in the limit of few defects. A defect that moves the Fermi level also moves all the peaks together, which isn't counted. A charged defect's own potential is counted, with no screening by free carriers or by a nearby defect of the other sign. The initial-state part is from the Kohn–Sham core level in the ground state, and the screening part is the rest, which is negative where the electrons screen the hole better than at the reference. The final state is the one that an SCF with a closed shell reached, and there are no satellites, widths or intensities. Few atoms lie beside a dilute defect, so a shift doesn't show that its peak could be seen. A small v is a vacancy.", "lab_check": "This method missed its lab check, whose mark was a mean miss of 25%. On 36 shifts of a host's atom with one or two known bonds changed, r²SCAN's mean miss was 0.63 eV, or 56% of the measured shifts' mean size (59% in HSE06 and 52% in PBEsol). Of the 34 that were measured at 0.3 eV or more, it gave 33 the right sign and 1 almost no shift, but it gave the smaller shift of Si–H in silicon the wrong sign. All are lines of O, C, Si, Ge or As, so no metal's line was checked, and none was measured at a lone defect in a bulk crystal. They are of the same bond at a surface, at an interface or in a film, where its strain, screening and charge differ. Our shift was too large in 13 of the 14 where our defect was charged (mostly O–H), and too small in 15 of the 22 where it was neutral. On 6 shifts between two forms of a guest, mostly in heavily doped or implanted samples, r²SCAN's mean miss was 2.55 eV (89%), with every sign right. Most of that miss is from two shifts in SiO₂ between forms of opposite charge, which it made about 2.5 times too large.", "known_error": "In our tests in r²SCAN, a cell about twice as large moved 35 shifts at 16 charged defects by a mean 0.02 eV (1.5% of their mean size) and at most 0.08, and 12 shifts at 6 neutral ones by a mean 0.04 eV (6%) and at most 0.15, at a deep defect in silicon. A cutoff of 600 eV with harder PAW files for the light elements moved 20 shifts by a mean 0.01 eV (0.7%). Like atoms' core levels in the perfect cells differ by up to 0.04 eV, and mostly by under 0.01, so a shift of under 0.1 eV means little. Searching 61 defects again, with three times the random moves, found a lower state at 7 of their 183 stable charges (4%).", "lines": [{"line": "Cl 2p", "atom": "Cl1", "which": "the defect's own Cl", "neighbours_in_r²SCAN": "2 O at 1.73 to 2.25 Å, 1 Sc at 2.45 Å and 4 Zr at 2.69 to 3.25 Å", "Bader_charge_in_r²SCAN_e": 0.04, "against": "the line of Cl_O(+1) in the same crystal", "shift_eV": {"r²SCAN": 2.0, "HSE06": 2.26, "PBEsol": 1.88}, "agreement_between_methods": "The three methods agree on the sign. They span 0.38 eV, or 19% of their mean size.", "parts_in_r²SCAN_eV": {"initial_state": 2.44, "screening": -0.44}, "alignment_and_images_included_in_r²SCAN_eV": 0.1, "reference_sites_in_r²SCAN": [{"neighbours": "5 Zr at 2.43 to 3.29 Å and 9 O at 2.64 to 3.04 Å", "Bader_charge_e": -0.68}]}, {"line": "Sc 2p", "atom": "Sc2", "which": "the defect's own Sc", "neighbours_in_r²SCAN": "6 O at 2.00 to 2.34 Å and 1 Cl at 2.45 Å", "Bader_charge_in_r²SCAN_e": 2.04, "against": "the line of Sc_Zr(-1) in the same crystal", "shift_eV": {"r²SCAN": 0.55, "HSE06": 0.61, "PBEsol": 0.52}, "agreement_between_methods": "The three methods agree on the sign. They span 0.09 eV, or 16% of their mean size.", "parts_in_r²SCAN_eV": {"initial_state": 0.6, "screening": -0.05}, "alignment_and_images_included_in_r²SCAN_eV": 0.55, "reference_sites_in_r²SCAN": [{"neighbours": "7 O at 2.07 to 2.33 Å", "Bader_charge_e": 2.11}]}, {"line": "O 1s", "atom": "O3", "which": "the O whose bonds the defect changes most, or one of several such, which is on or near a site of its own, 1.7 Å from the nearest part of the defect", "neighbours_in_r²SCAN": "1 Cl at 1.73 Å, 2 Zr at 2.20 to 2.39 Å and 1 Sc at 2.34 Å", "Bader_charge_in_r²SCAN_e": -0.94, "against": "the line of O on the same kind of site in the perfect crystal", "shift_eV": {"r²SCAN": 2.23, "HSE06": 2.42, "PBEsol": 2.07}, "shift_from_the_mean_line_of_all_its_sites_eV": {"r²SCAN": 2.01, "HSE06": 2.17, "PBEsol": 1.85}, "agreement_between_methods": "The three methods agree on the sign. They span 0.35 eV, or 16% of their mean size.", "parts_in_r²SCAN_eV": {"initial_state": 2.63, "screening": -0.4}, "alignment_and_images_included_in_r²SCAN_eV": 0.32, "reference_sites_in_r²SCAN": [{"share": 0.5, "neighbours": "4 Zr at 2.15 to 2.27 Å", "Bader_charge_e": -1.36, "shift_from_the_mean_eV": 0.22}, {"is_this_atom's": true, "share": 0.5, "neighbours": "3 Zr at 2.05 to 2.16 Å", "Bader_charge_e": -1.3, "shift_from_the_mean_eV": -0.22}]}], "structure_in_r²SCAN": {"shape": "One Cl lies between the sites, with 2 O at 1.73 to 2.25 Å, 1 Sc at 2.45 Å and 2 Zr at 2.69 to 2.94 Å. One Sc lies 0.44 Å from a 7-fold site of Zr, with 6 O at 2.00 to 2.34 Å and 1 Cl at 2.45 Å. A 3-fold site of O is empty, 1.55 Å from the Cl and 2.42 Å from the Sc. Those two atoms are 2.45 Å apart. The empty site of O is of kind 2 of 2, which has 3 Zr at 2.05 to 2.16 Å in the perfect crystal.", "largest_force_eV_per_Å": 0.03, "triplet_above_the_closed_shell_at_this_structure_and_k_point_eV": 2.88, "nearest_and_most_shifted_atoms": {"columns": "atom, x, y and z (Å from the defect's middle), Bader charge (e), and initial-state shift (eV; Cl 2p, O 1s, Sc 2p and Zr 3d) from its own site in the perfect crystal, or for one of the defect's own atoms from its reference", "rows": ["Cl1 0.742 -0.232 -0.785 +0.04 +2.44", "Sc2 -1.451 -0.424 0.297 +2.04 +0.60", "O3 0.263 -1.852 -0.409 -0.94 +2.63", "O4 -2.740 -1.618 1.252 -1.33 +0.33", "O5 -2.184 1.125 1.454 -1.34 +0.32", "O6 -1.785 1.076 -1.191 -1.35 +0.13", "O7 -0.299 -1.003 2.008 -1.30 +0.41", "O8 -2.143 -1.524 -1.426 -1.35 +0.30", "O9 1.152 1.547 -2.092 -1.21 +0.92", "O10 2.739 1.120 1.328 -1.38 +0.69", "Zr11 1.456 -0.098 2.512 +2.63 +0.47", "Zr12 2.020 2.366 -0.302 +2.62 +0.53", "O13 0.658 -1.222 -3.230 -1.29 +0.29", "O14 0.135 3.122 -0.393 -1.31 +0.50", "Zr15 2.373 -0.047 -2.915 +2.66 +0.55", "O16 0.282 1.498 3.037 -1.31 +0.35", "O17 2.134 -1.492 3.843 -1.34 +0.50", "O18 3.007 3.744 -1.447 -1.33 +0.72"]}, "references": {"Cl_O(+1)": "One Cl lies 0.68 Å from a 3-fold site of O, with 3 Zr at 2.43 to 2.63 Å and 9 O at 2.64 to 3.04 Å. The site of O that holds Cl is of kind 2 of 2, which has 3 Zr at 2.05 to 2.16 Å in the perfect crystal.", "Sc_Zr(-1)": "One Sc lies on a 7-fold site of Zr, with 7 O at 2.07 to 2.33 Å."}, "primitive_cell_Å": ["5.1534 0.0000 -0.0098", "0.0000 5.2249 0.0000", "-0.8617 0.0000 5.2606"], "supercell_matrix": [[-1, -2, -1], [1, -2, 1], [-2, 1, 1]], "nearest_image_Å": 12.5}, "run_times": ["r²SCAN relaxation in VASP, with core levels and a triplet's single point, 3 runs (144 atoms): 731 to 2,804 s each on 16 vCPUs (AMD EPYC).", "r²SCAN relaxation of the perfect cell in VASP, with core levels and Bader charges (144 atoms): 405 s on 16 vCPUs (AMD EPYC).", "r²SCAN single point in VASP, and its Bader charges in critic2, 4 runs (144 atoms): 242 to 341 s each on 16 vCPUs (AMD EPYC, Intel Xeon).", "r²SCAN single points without a core hole and with each, in VASP, from a semilocal warm-up, 4 runs (144 atoms): 319 to 1,025 s each on 16 vCPUs (AMD EPYC, Intel Xeon).", "HSE06 single point without a core hole, in VASP, from a semilocal warm-up, 4 runs (144 atoms): 642 to 2,085 s each on 16 vCPUs (AMD EPYC, Intel Xeon).", "HSE06 single point with a core hole, in VASP, from a semilocal warm-up, 7 runs (144 atoms): 1,145 to 1,559 s each on 16 vCPUs (AMD EPYC, Intel Xeon).", "PBEsol single points without a core hole and with each, in VASP, from a semilocal warm-up, 4 runs (144 atoms): 167 to 908 s each on 16 vCPUs (AMD EPYC).", "PBEsol single point without a core hole, in VASP, from a semilocal warm-up (144 atoms): 140 s on 16 vCPUs (AMD EPYC)."]}